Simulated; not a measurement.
{"material": "Pm-3m Cu₃Au(100) on R-3m PdCoO₂(01-12)", "family": "joints between two conductors", "design": {"substrate": "PdCoO2", "film": "Cu3Au", "fit": 1}, "method": "One abrupt interface between two stoichiometric slabs in vacuum, at 0 K, with the film strained to the substrate. Indices are on the axes of each space group's standard setting. Each crystal was relaxed beforehand in r²SCAN+rVV10 in VASP. The learned potential PET-MAD ranked its faces and endings, and with D3 chose the arrangement, and but for magnetic metals and some other magnets set the film's thinning and inner displacements and each slab's far face, which DFT holds as they are. r²SCAN+rVV10 in our DFT code (PAW, 480 eV, dipole correction) relaxed up to 6 Å on each side of the interface, and the same atoms of each slab alone, for up to three pairs of endings. The values are those of the pair with the highest work of separation less the cost of its two cuts, which is the potential's less what the bare slabs gain in DFT.", "check_against_measurements": {"summary": "The works were compared with published values for 30 pairs. The 6 pairs of solid elements, whose values rest on estimated surface energies, were 0.27 J/m² off (root mean square), but the 24 of a metal on a carbide, nitride or boride, mostly measured as liquid drops and then raised by 28% (the median by which the solid metals' calculated surface energies exceed their liquids' measured surface tensions), were 1.3 J/m² too high on average, and their differences hardly beat predicting none (1.15 against 1.26 J/m²). The work functions of 41 faces, nearly all of elements, were 0.31 eV off, and 0.11 eV too low on average. Works between other compounds, and the distance, are unchecked. About a fifth of the library was added after this comparison: most of its magnets, ordered alloys and semimetals, every crystal of over 24 atoms, and those with Pr, Nd or a noble gas.", "properties": {"work of separation": {"bar": "missed, with an error in a change of 1.18 J/m², against a bar of 0.45 and 1.44 for predicting no change", "least_change_taken_as_resolved": "1.45 J/m²"}, "contact potential": {"bar": "missed, with an error in a change of 0.41 eV, against a bar of 0.30 and 0.82 for predicting no change", "least_change_taken_as_resolved": "0.45 eV"}}}, "warnings": ["Nothing tests how far the two crystals would react in time, or whether this interface could be grown. Other faces, endings or oxygen contents can give very different values."], "substrate": {"formula": "PdCoO2", "space_group": "R-3m", "lattice_lengths_A": [2.817, 2.817, 17.74], "face": "(01-12)", "cells_in_the_ending": 1, "outer_planes_before_relaxing": "O, PdCo at 0.5 Å, O at 1.1 Å, O at 2.4 Å", "on_the_relaxed_bare_face": "each element's outermost atom lies at a depth of 0.0 Å for O, 0.5 Å for Co and 0.6 Å for Pd", "bare_work_function_eV": 5.02}, "film": {"formula": "Cu3Au", "space_group": "Pm-3m", "lattice_lengths_A": [3.726, 3.726, 3.726], "face": "(100)", "cells_in_the_ending": 1, "outer_planes_before_relaxing": "Cu₂, CuAu at 1.9 Å", "on_the_relaxed_bare_face": "each element's outermost atom lies at a depth of 0.0 Å for Cu and 1.8 Å for Au", "note": "The lattice lengths are the unstrained crystal's, and the bare levels the strained film's.", "bare_work_function_eV": 4.57}, "fit": "5 cells of Cu₃Au(100) on 4 of PdCoO₂(01-12), with [02-1] along [4-1-3-1], in 69.1 Å² and 160 atoms; the film is strained by +4.1% and −4.4% in the plane and +0.6% along its normal", "values": {"work_of_separation_J_per_m2": 2.43, "shortest_distance_across_A": 1.91, "contact_potential_eV": -0.45}, "standard_errors": {}, "definitions": {"work_of_separation_J_per_m2": "The energy to part the interface into two relaxed slabs, with the film still strained.", "shortest_distance_across_A": "The shortest distance between an atom of the substrate and one of the film.", "contact_potential_eV": "The film's work function less the substrate's, on the bare faces that join."}, "search": ["the learned potential PET-MAD, with D3's dispersion, relaxed 32 placings of 2 pairs of endings, and has a work of separation of 2.64 J/m² for this one", "PdCoO₂ ends, before relaxing and in one cell of its face, in O, PdCo at 0.5 Å, O at 1.1 Å, O at 2.4 Å", "Cu₃Au ends, before relaxing and in one cell of its face, in Cu₂, CuAu at 1.9 Å"], "other_endings": ["in the same DFT with Cu₃Au ending in CuAu, Cu₂ at 1.9 Å, which ranks 0.62 J/m² behind: contact potential −0.13 eV and work of separation 1.81 J/m², with a bare work function of 4.89 eV for Cu₃Au and Cu–O nearest across (its joined cell's furthest atom, of Au, moved 0.19 Å)"], "bonding": "shortest distance across 1.91 Å (Cu–O, the film's atom first); contacts within 1.17 times their covalent radii and 0.7 Å of both atoms' shortest: Cu–O 5.8 per nm² at 1.91–1.94 Å, Cu–Co 8.7 per nm² at 2.50–3.01 Å, Cu–Pd 11.6 per nm² at 2.52–2.90 Å", "structure": {"cell_A": [[5.634, 6.133, 0.0], [-5.634, 6.133, 0.0], [0.0, 0.0, 38.4]], "symbols": "O Co Pd O O Co Pd O O Co Pd O O Co Pd O O Co Pd O O Co Pd O O Co Pd O O Co Pd O O Co Pd O O Co Pd O O Co Pd O O Co Pd O O Co Pd O O Co Pd O O Co Pd O O Co Pd O O Co Pd O O Co Pd O O Co Pd O O Co Pd O Cu Au Cu Cu Cu Au Cu Cu Cu Au Cu Cu Cu Au Cu Cu Cu Au Cu Cu Cu Au Cu Cu Cu Au Cu Cu Cu Au Cu Cu Cu Au Cu Cu Cu Au Cu Cu Cu Au Cu Cu Cu Au Cu Cu Cu Au Cu Cu Cu Au Cu Cu Cu Au Cu Cu Cu Au Cu Cu Cu Au Cu Cu Cu Au Cu Cu Cu Au Cu Cu Cu Au Cu Cu", "substrate_atoms": 80, "positions_from_the_learned_potential_A": [[-1.41, 8.5, 6.61], [2.82, 3.41, 7.15], [-1.41, 6.62, 7.18], [4.23, 4.63, 7.6], [-2.82, 9.18, 8.96], [-1.41, 10.32, 9.46], [-2.82, 7.25, 9.49], [2.82, 5.32, 10.0], [-1.41, 9.83, 11.29], [2.82, 4.84, 11.82], [-1.41, 7.91, 11.82], [4.22, 5.98, 12.35], [2.82, 4.36, 13.65], [4.23, 5.5, 14.18], [-2.81, 8.57, 14.17], [-2.82, 6.64, 14.71], [4.24, 5.04, 16.02], [-2.82, 6.17, 16.54], [-1.4, 9.26, 16.57], [-1.42, 7.3, 17.06], [1.41, 2.37, 6.61], [0.0, 3.41, 7.15], [-4.22, 6.62, 7.18], [1.41, 4.63, 7.6], [0.0, 3.05, 8.96], [1.41, 4.19, 9.46], [0.0, 1.12, 9.49], [0.0, 5.32, 10.0], [1.41, 3.7, 11.29], [0.0, 4.84, 11.82], [1.41, 1.77, 11.82], [1.41, 5.98, 12.35], [-0.0, 4.37, 13.65], [1.41, 5.5, 14.18], [-0.0, 2.44, 14.17], [-0.0, 0.51, 14.69], [1.4, 5.02, 16.01], [0.0, 0.06, 16.54], [1.43, 3.09, 16.51], [-4.22, 7.29, 17.06], [1.41, 8.5, 6.61], [0.0, 9.54, 7.15], [1.41, 6.62, 7.18], [-4.22, 4.63, 7.6], [0.0, 9.18, 8.96], [1.41, 10.32, 9.46], [0.0, 7.25, 9.49], [0.0, 11.46, 10.0], [1.41, 9.83, 11.29], [-0.0, 10.97, 11.82], [1.41, 7.91, 11.82], [-4.22, 5.98, 12.35], [-0.0, 10.5, 13.65], [-4.23, 5.5, 14.18], [-0.0, 8.57, 14.17], [-0.0, 6.65, 14.69], [-4.24, 5.03, 16.02], [0.0, 6.19, 16.54], [1.42, 9.23, 16.51], [1.41, 7.29, 17.04], [-1.41, 2.37, 6.61], [-2.82, 3.41, 7.15], [4.23, 6.62, 7.18], [-1.41, 4.63, 7.6], [2.82, 9.18, 8.96], [-1.41, 4.19, 9.46], [2.82, 7.25, 9.49], [-2.82, 5.32, 10.0], [-1.41, 3.7, 11.29], [-2.82, 4.84, 11.82], [-1.41, 1.77, 11.82], [-1.41, 5.98, 12.35], [-2.82, 4.36, 13.65], [-1.41, 5.5, 14.18], [2.83, 8.57, 14.18], [2.82, 6.64, 14.71], [-1.4, 5.03, 16.02], [2.81, 6.17, 16.54], [-1.41, 3.12, 16.57], [4.21, 7.29, 17.08], [1.96, 8.47, 31.65], [0.84, 10.92, 31.79], [-3.1, 4.18, 29.92], [0.27, 9.08, 29.91], [1.97, 8.47, 28.05], [0.84, 10.92, 28.05], [-3.1, 4.18, 26.19], [0.28, 9.08, 26.19], [1.97, 8.47, 24.32], [0.84, 10.92, 24.32], [-3.11, 4.17, 22.47], [0.28, 9.08, 22.45], [1.97, 8.46, 20.58], [0.87, 10.91, 20.59], [-3.07, 4.12, 18.61], [0.22, 9.18, 18.76], [-0.29, 1.11, 31.65], [-1.42, 3.56, 31.79], [0.28, 2.95, 29.92], [3.65, 7.86, 29.91], [-0.29, 1.11, 28.05], [-1.41, 3.56, 28.05], [0.28, 2.95, 26.19], [3.66, 7.86, 26.19], [-0.29, 1.11, 24.32], [-1.41, 3.56, 24.32], [0.28, 2.95, 22.46], [3.65, 7.84, 22.46], [-0.28, 1.09, 20.65], [-1.44, 3.57, 20.63], [0.23, 3.21, 18.71], [3.72, 7.89, 18.84], [0.84, 4.79, 31.65], [-0.29, 7.24, 31.79], [1.4, 6.63, 29.92], [-0.85, 5.4, 29.91], [0.84, 4.79, 28.05], [-0.29, 7.24, 28.05], [1.4, 6.63, 26.19], [-0.85, 5.4, 26.19], [0.84, 4.79, 24.32], [-0.29, 7.24, 24.32], [1.41, 6.62, 22.45], [-0.86, 5.41, 22.46], [0.84, 4.8, 20.6], [-0.27, 7.24, 20.6], [1.4, 6.46, 18.76], [-0.92, 5.38, 18.76], [-1.42, 9.7, 31.65], [3.09, 6.01, 31.79], [4.78, 5.41, 29.92], [2.53, 4.18, 29.91], [-1.41, 9.7, 28.05], [3.09, 6.01, 28.05], [4.78, 5.4, 26.19], [2.53, 4.18, 26.19], [-1.41, 9.7, 24.32], [3.09, 6.02, 24.32], [4.79, 5.39, 22.46], [2.52, 4.17, 22.46], [-1.43, 9.68, 20.62], [3.11, 5.99, 20.58], [4.77, 5.27, 18.71], [2.57, 4.14, 18.63], [-2.54, 6.02, 31.65], [1.96, 2.33, 31.79], [-1.98, 7.86, 29.92], [-4.23, 6.63, 29.91], [-2.54, 6.02, 28.05], [1.97, 2.33, 28.05], [-1.98, 7.86, 26.19], [-4.23, 6.63, 26.19], [-2.54, 6.02, 24.32], [1.97, 2.34, 24.32], [-1.99, 7.86, 22.44], [-4.23, 6.64, 22.46], [-2.54, 6.03, 20.61], [1.93, 2.36, 20.56], [-1.99, 7.9, 18.79], [-4.26, 6.52, 18.8]], "relaxed_positions_A": [[-1.41, 8.5, 6.61], [2.82, 3.41, 7.15], [-1.41, 6.62, 7.18], [4.23, 4.63, 7.6], [-2.82, 9.18, 8.96], [-1.41, 10.32, 9.46], [-2.82, 7.25, 9.49], [2.82, 5.32, 10.0], [-1.41, 9.83, 11.29], [2.82, 4.84, 11.82], [-1.41, 7.91, 11.82], [4.22, 5.98, 12.35], [2.82, 4.35, 13.64], [4.23, 5.49, 14.17], [-2.81, 8.55, 14.16], [-2.81, 6.62, 14.7], [4.24, 5.0, 16.0], [-2.81, 6.12, 16.53], [-1.39, 9.2, 16.51], [-1.42, 7.26, 17.04], [1.41, 2.37, 6.61], [0.0, 3.41, 7.15], [-4.22, 6.62, 7.18], [1.41, 4.63, 7.6], [0.0, 3.05, 8.96], [1.41, 4.19, 9.46], [0.0, 1.12, 9.49], [0.0, 5.32, 10.0], [1.41, 3.7, 11.29], [0.0, 4.84, 11.82], [1.41, 1.77, 11.82], [1.41, 5.98, 12.35], [0.0, 4.35, 13.64], [1.41, 5.49, 14.17], [0.0, 2.42, 14.16], [0.0, 0.5, 14.69], [1.41, 4.99, 15.99], [0.01, 0.02, 16.53], [1.44, 3.06, 16.49], [-4.21, 7.25, 17.04], [1.41, 8.5, 6.61], [0.0, 9.54, 7.15], [1.41, 6.62, 7.18], [-4.22, 4.63, 7.6], [0.0, 9.18, 8.96], [1.41, 10.32, 9.46], [0.0, 7.25, 9.49], [0.0, 11.46, 10.0], [1.41, 9.83, 11.29], [0.0, 10.97, 11.82], [1.41, 7.91, 11.82], [-4.22, 5.98, 12.35], [0.0, 10.48, 13.64], [-4.22, 5.49, 14.17], [-0.0, 8.55, 14.16], [0.0, 6.63, 14.68], [-4.22, 4.99, 15.99], [0.01, 6.14, 16.53], [1.42, 9.19, 16.49], [1.42, 7.25, 17.03], [-1.41, 2.37, 6.61], [-2.82, 3.41, 7.15], [4.23, 6.62, 7.18], [-1.41, 4.63, 7.6], [2.82, 9.18, 8.96], [-1.41, 4.19, 9.46], [2.82, 7.25, 9.49], [-2.82, 5.32, 10.0], [-1.41, 3.7, 11.29], [-2.82, 4.84, 11.82], [-1.41, 1.77, 11.82], [-1.41, 5.98, 12.35], [-2.81, 4.35, 13.64], [-1.4, 5.49, 14.17], [2.82, 8.55, 14.16], [2.82, 6.63, 14.7], [-1.4, 5.0, 15.99], [2.82, 6.12, 16.54], [-1.4, 3.07, 16.51], [4.22, 7.26, 17.05], [1.94, 8.48, 31.67], [0.81, 10.93, 31.81], [-3.13, 4.19, 29.95], [0.25, 9.09, 29.93], [1.94, 8.48, 28.08], [0.82, 10.93, 28.07], [-3.13, 4.18, 26.21], [0.25, 9.09, 26.21], [1.94, 8.48, 24.34], [0.82, 10.93, 24.34], [-3.13, 4.18, 22.48], [0.26, 9.09, 22.47], [1.95, 8.46, 20.55], [0.84, 10.91, 20.59], [-3.08, 4.13, 18.6], [0.19, 9.22, 18.73], [-0.31, 1.12, 31.67], [-1.44, 3.57, 31.81], [0.25, 2.96, 29.95], [3.63, 7.86, 29.93], [-0.31, 1.12, 28.08], [-1.44, 3.57, 28.07], [0.25, 2.96, 26.21], [3.63, 7.86, 26.21], [-0.31, 1.12, 24.34], [-1.44, 3.57, 24.34], [0.26, 2.96, 22.46], [3.64, 7.85, 22.47], [-0.3, 1.1, 20.63], [-1.46, 3.57, 20.61], [0.21, 3.26, 18.67], [3.72, 7.88, 18.82], [0.81, 4.8, 31.67], [-0.31, 7.25, 31.81], [1.38, 6.64, 29.95], [-0.88, 5.41, 29.93], [0.82, 4.8, 28.08], [-0.31, 7.25, 28.07], [1.38, 6.64, 26.21], [-0.87, 5.41, 26.21], [0.82, 4.8, 24.34], [-0.31, 7.25, 24.34], [1.39, 6.64, 22.47], [-0.88, 5.42, 22.47], [0.81, 4.81, 20.59], [-0.29, 7.27, 20.59], [1.37, 6.44, 18.77], [-0.96, 5.44, 18.77], [-1.44, 9.7, 31.67], [3.07, 6.02, 31.81], [4.76, 5.41, 29.95], [2.5, 4.18, 29.93], [-1.44, 9.7, 28.08], [3.07, 6.02, 28.07], [4.76, 5.41, 26.21], [2.51, 4.18, 26.21], [-1.44, 9.7, 24.34], [3.07, 6.02, 24.34], [4.76, 5.39, 22.47], [2.49, 4.18, 22.47], [-1.45, 9.69, 20.6], [3.08, 6.0, 20.59], [4.74, 5.34, 18.72], [2.58, 4.16, 18.63], [-2.57, 6.02, 31.67], [1.94, 2.34, 31.81], [-2.0, 7.87, 29.95], [-4.26, 6.64, 29.93], [-2.56, 6.02, 28.08], [1.94, 2.34, 28.07], [-2.0, 7.86, 26.21], [-4.25, 6.64, 26.21], [-2.56, 6.02, 24.34], [1.94, 2.34, 24.34], [-2.01, 7.87, 22.45], [-4.25, 6.64, 22.47], [-2.56, 6.04, 20.61], [1.9, 2.37, 20.54], [-2.01, 7.91, 18.77], [-4.25, 6.51, 18.8]], "largest_force_eV_per_A": 0.018}, "run_times": ["structure search with the learned potential PET-MAD and D3 (160 atoms): 399 s on 16 vCPUs (AMD EPYC).", "r²SCAN+rVV10 relaxation of a slab in our DFT code, 5 runs (80 to 160 atoms): 66 to 684 s each on 16 vCPUs (AMD EPYC).", "r²SCAN+rVV10 single point of a slab in our DFT code, 5 runs (80 to 160 atoms): 57 to 572 s each on 16 vCPUs (AMD EPYC, Intel Xeon)."]}